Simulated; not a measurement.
{"formula": "La2NiTiO6", "space_group": "R-3", "property": "band gap and magnetic moments under pressure", "method": {"name": "r²SCAN+U (U = 2.4 eV on Ni and 1.4 eV on Ti), from cells of slightly less and more volume with the shape and atoms relaxed, at 0 K", "program": "dft", "known_error": "In our tests of r²SCAN on nine mostly stiff crystals without moments, the gap's dE/d ln V was on average 1.0 eV from the measured one and its dE/dP 7 meV per GPa, though a soft crystal's error per GPa can be many times that, and those tests say nothing of a magnet's slopes."}, "notes": ["The remaining notes are on the crystal's structure and ground state.", "In our tests on oxides of divalent Mn or Ni, the gap in r²SCAN with a U was mostly too narrow, by up to 1.8 eV.", "r²SCAN+U can choose the wrong magnetic order, or give one to a crystal that really has none."], "caution": "Some of these results are doubtful; see the notes after them.", "structure": {"cell": {"a": 5.596, "c": 13.395}, "sites": [["La", "6c", 0, 0, 0.2493], ["Ni", "3a", 0, 0, 0], ["Ti", "3b", 0, 0, 0.5], ["O", "18f", 0.0106, 0.4341, 0.2488]], "relaxed_in": "r²SCAN+U (U = 2.4 eV on Ni and 1.4 eV on Ti)", "starting_structure": "a calculated one from the Alexandria database"}, "values": {"gap_slope_with_pressure_meV_per_GPa": null, "gap_slope_with_log_volume_eV": null, "least_direct_gap_slope_with_log_volume_eV": null, "log_moment_slope_with_log_volume": null, "hydrostatic_bulk_modulus_GPa": null}, "ground_state": {"method": "r²SCAN+U", "program": "dft", "energy_above_hull_meV_per_atom": 7, "band_gap_eV": 3.47, "magnetic_order": "antiferromagnetic"}, "notes_on_the_results": {"notes": ["Those differ slightly, which adds to the error of any difference between the runs, and can by itself fail a check.", "Under pressure the cell's shape doesn't follow smoothly, so the numbers that follow may be far off, and don't count as results. With 2% less and more volume (steps of 0.02 in ln V), and the shape and atoms relaxed, in the same magnetic order, the pressure changes by +3.79 and −2.92 GPa, which is a bulk modulus of 168 GPa. Each 1% of volume changes a by 0.23% and c by 0.53%. The r²SCAN+U gap changes by −28 meV when squeezed and by +11 meV when stretched. Those make no single slope. The squeezed side alone gives a dE/d ln V of 1.42 eV and the stretched side 0.57, and neither counts as a result. The least direct gap changes by −31 meV when squeezed and by +47 meV when stretched. Those make no single slope. The squeezed side alone gives a dE/d ln V of 1.53 eV and the stretched side 2.33, and neither counts as a result. The integral of the spin density's size, which is 0.20 μB per atom, changes by −0.03% when squeezed and by +0.13% when stretched, so d ln m/d ln V is 0.04.", "Its elastic constants didn't settle whether the structure is mechanically stable, and these results are for it with its symmetry kept.", "The remaining notes are on the crystal's structure and ground state.", "The crystal lies 7 meV per atom above another structure of this formula, one from the Materials Project in space group P2_1/c."]}, "run_times": {"this_property": ["r²SCAN+U relaxation in a fixed cell, 8 runs (20 atoms, 168 k-points, spin-polarised): from 27 s (2 steps) to 7.2 min (11 steps) on 16 vCPUs, summing to 23 min.", "r²SCAN+U relaxation in a fixed cell, 3 runs (20 atoms, 168 k-points, spin-polarised): from 4.0 min (5 steps) to 6.9 min (11 steps) on 16 vCPUs, summing to 17 min.", "r²SCAN+U single point with band energies, 3 runs (20 atoms, 168 k-points, spin-polarised): from 34 s (bands at 54 k-points) to 57 s (bands at 96 k-points) on 16 vCPUs (Intel Xeon), summing to 2.5 min.", "Together these used 11 vCPU-hours."]}}